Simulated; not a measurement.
{"formula": "Zr3Ni3Bi4", "space_group": "I-43d", "property": "band gap", "method": {"name": "HSE06, without phonons or spin–orbit coupling, but for the values that name the coupling", "program": "dft", "known_error": "In our tests on eight compounds of Cr, Fe, Co or Ni without moments, HSE06's gap was always wider than the measured one, by 0.5 to 2.3 eV, about as much as it lay above plain r²SCAN's."}, "notes": ["HSE06's band edges were sought on its k-mesh, at points where the ground state's bands lie at or near their edges, and where its own levels pointed to a narrower gap. So a place that symmetry doesn't fix is usually taken from those bands, and is only rough.", "The change that spin–orbit coupling makes to the gap is from HSE06 made self-consistent with it.", "Coordinates of k are in the reciprocal axes of the conventional cell."], "caution": "The crystal's structure or ground state is in some doubt; see the notes after the results.", "structure": {"cell": {"a": 9.31}, "sites": [["Zr", "12a", 0.375, 0, 0.25], ["Ni", "12b", 0.875, 0, 0.25], ["Bi", "16c", 0.0837, 0.0837, 0.0837]], "relaxed_in": "r²SCAN", "starting_structure": "a calculated one from the Open Quantum Materials Database"}, "values": {"band_gap_eV": 0.62, "gap_type": "indirect", "valence_top_at": "near k = (0.4, 0, 0)", "conduction_bottom_at": "Γ", "least_direct_gap_eV": 0.86, "least_direct_gap_at": "near k = (0.29, 0, 0)", "band_gap_with_spin_orbit_eV": 0.47, "least_direct_gap_with_spin_orbit_eV": 0.69}, "ground_state": {"method": "r²SCAN", "program": "dft", "energy_above_hull_meV_per_atom": 65, "band_gap_eV": 0.57, "band_gap_with_spin_orbit_eV": 0.45, "magnetic_order": "none"}, "notes_on_the_results": {"notes": ["At their nearest, the two edges' k-points lie 0.27 Å⁻¹ apart.", "The coupling changes the ground state's gap by at most a third, and on average narrows its direct gaps by under a third of the least one, so the bands are taken not to be inverted by it.", "The remaining notes are on the crystal's structure and ground state.", "The ground state's band edges weren't searched for again with spin–orbit coupling, so its gap with that may be too wide."]}, "run_times": {"this_property": ["HSE06 single point with band energies, 2 runs (20 atoms): 68 s (3×3×3 k-mesh, bands at 4 k-points) and 71 s (32 k-points, bands at 2 k-points) on 16 vCPUs (AMD EPYC).", "HSE06+SOC single point with band energies (20 atoms, 3×3×3 k-mesh, bands at 2 k-points): 4.7 min on 32 vCPUs (AMD EPYC).", "Together these used 3.1 vCPU-hours."]}}